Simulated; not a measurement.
{"formula": "Mg2Rh4SnGe", "space_group": "P4/mmm", "property": "Bader charges", "method": {"name": "r²SCAN, with Bader's analysis of the density", "program": "our DFT code", "known_error": "In our tests on over 100 crystals, our DFT code's and VASP's mean charges of an element differed by 0.01 e in the median, and by about 0.3 e at most, in perchlorates, where our DFT code's match a calculation with all the electrons."}, "notes": ["A Bader charge is not an oxidation state: in a salt it's usually smaller, and in an alloy it also counts how the atoms share the space.", "Our own script averages the atoms' charges, and gives any maximum of the density on a bond between two like atoms of a non-metal or metalloid to those atoms.", "Electrons between the atoms, as in an electride, count as an atom's unless the density has a maximum there.", "The values leave out spin–orbit coupling."], "structure": {"cell": {"a": 4.35, "c": 6.211}, "sites": [["Mg", "1a", 0, 0, 0], ["Mg", "1d", 0.5, 0.5, 0.5], ["Rh", "4i", 0, 0.5, 0.2392], ["Sn", "1b", 0, 0, 0.5], ["Ge", "1c", 0.5, 0.5, 0]], "relaxed_in": "r²SCAN", "starting_structure": "a calculated one from the Open Quantum Materials Database"}, "values": {"mean_charges_e": {"Mg": 1.62, "Rh": -0.99, "Sn": 0.5, "Ge": 0.22}, "mean_basin_volumes_Å3": {"Mg": 4.9, "Rh": 19.3, "Sn": 16.3, "Ge": 14.1}}, "ground_state": {"method": "r²SCAN", "program": "our DFT code", "energy_above_hull_meV_per_atom": 9, "magnetic_order": "none"}, "run_times": {"this_property": ["Our DFT code, r²SCAN single point with Bader charges (8 atoms, 720 k-points): 21 s on 4 vCPUs (AMD EPYC)."]}}